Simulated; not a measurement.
{"formula": "C13H12O2S2", "space_group": "P2_1", "property": "spin–orbit splittings at the band edges", "method": {"name": "r²SCAN with spin–orbit coupling", "program": "dft", "known_error": "In our tests on 11 semiconductors with no atom heavier than tellurium, r²SCAN's split-off energies were typically 5% under the measured ones (in Carrier and Wei, arXiv:cond-mat/0403409), while its gaps are usually too narrow, and its spin splittings have had only one test against measurement (Sakano et al., arXiv:1205.3005)."}, "notes": ["The bands, and so the gap, were made self-consistent with spin–orbit coupling, with no atom moved.", "Coordinates of k are in the reciprocal axes of the conventional cell.", "The remaining notes are on the crystal's structure and ground state.", "In a crystal of molecules, the gap in r²SCAN+rVV10 was typically 35 to 45% narrower than by G₀W₀ in our tests."], "structure": {"cell": {"a": 7.639, "b": 5.272, "c": 14.466, "beta": 103.98}, "sites": [["C", "2a", 0.0355, 0.0053, 0.2816], ["C", "2a", 0.1252, 0.7792, 0.2492], ["C", "2a", 0.1587, 0.5, 0.7266], ["C", "2a", 0.1616, 0.5093, 0.0286], ["C", "2a", 0.1667, 0.515, 0.9333], ["C", "2a", 0.2314, 0.6488, 0.6659], ["C", "2a", 0.2427, 0.311, 0.0867], ["C", "2a", 0.2547, 0.3231, 0.8954], ["C", "2a", 0.2815, 0.3404, 0.7972], ["C", "2a", 0.2803, 0.9454, 0.5279], ["C", "2a", 0.3271, 0.1159, 0.0489], ["C", "2a", 0.335, 0.1232, 0.9541], ["C", "2a", 0.4611, 0.9171, 0.597], ["H", "2a", 0.0317, 0.6429, 0.2077], ["H", "2a", 0.1987, 0.6807, 0.3134], ["H", "2a", 0.0952, 0.6619, 0.0568], ["H", "2a", 0.1071, 0.674, 0.8894], ["H", "2a", 0.2417, 0.3083, 0.1616], ["H", "2a", 0.2248, 0.8389, 0.2108], ["H", "2a", 0.2547, 0.138, 0.5007], ["H", "2a", 0.2641, 0.8161, 0.4674], ["H", "2a", 0.388, -0.0409, 0.0937], ["H", "2a", 0.4046, -0.0238, 0.9247], ["H", "2a", 0.429, 0.4006, 0.4387], ["H", "2a", 0.4874, 0.0716, 0.6486], ["O", "2a", 0.1298, 0.1814, 0.3226], ["O", "2a", 0.4159, 0.2412, 0.7794], ["S", "2a", 0.1064, 0.8751, 0.5908], ["S", "2a", 0.4562, 0.623, 0.6618]], "relaxed_in": "r²SCAN+rVV10", "starting_structure": "a measured one from the Crystallography Open Database"}, "values": {"r²SCAN_gap_without_the_coupling_eV": 2.77, "r²SCAN_gap_with_the_coupling_eV": 2.77, "valence_top_at": "near k = (0, 0.42, 0.5)", "conduction_bottom_at": "near k = (0.5, 0.42, 0)", "valence_spin_splitting_meV": 3, "conduction_spin_splitting_meV": 1}, "ground_state": {"method": "r²SCAN+rVV10", "program": "dft", "energy_above_hull_meV_per_atom": 184, "magnetic_order": "none"}, "notes_on_the_results": {"notes": ["Without the coupling, neither edge is a threefold level that lies clear of the other bands, so no split-off energy is given.", "Spins at the valence edge: the band's two branches lie 3.2 meV apart. The edge lies 0.099 Å⁻¹ from the zone-boundary point k = (0, 0.5, 0.5), where time reversal makes them meet, and 12 meV higher than the band there. That is more than the splitting, so the edge has been moved by something else, and no linear coefficient describes it.", "Spins at the conduction edge: the band's two branches lie within 1 meV of each other. The edge lies 0.099 Å⁻¹ from the zone-boundary point k = (0.5, 0.5, 0), where time reversal makes them meet, and 4.7 meV lower than the band there. That is more than the splitting, so the edge has been moved by something else, and no linear coefficient describes it.", "The remaining notes are on the crystal's structure and ground state.", "Its volume ends 8% smaller than in the measured structure from which it began. The calculation leaves out thermal and zero-point expansion."]}, "run_times": {"this_property": ["r²SCAN single point, 2 runs (58 atoms): 17 s (18 k-points) and 21 s (72 k-points) on 16 vCPUs (Intel Xeon).", "r²SCAN single point with band energies, 3 runs (58 atoms, 18 k-points): from 19 s (bands at 23 k-points) to 32 s (bands at 55 k-points) on 16 vCPUs (Intel Xeon), summing to 77 s.", "r²SCAN+SOC single point with band energies (58 atoms, 18 k-points, with a search for the band edges over many further k-points): 3.6 min on 16 vCPUs (Intel Xeon).", "Together these used 89 vCPU-minutes."]}}